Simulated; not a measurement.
{"formula": "FeNi2Zn", "space_group": "Pmmm", "property": "plasma frequency and Fermi velocity", "method": {"name": "r²SCAN", "program": "The DFT code and BoltzTraP2 26.3.1", "known_error": "In our tests on 28 metals, its plasma frequencies missed the measured ones by 13% in the median and were mostly too high, most of all in the magnets Fe and FeSn, at 1.7 and 2.6 times the measured."}, "notes": ["BoltzTraP2 interpolated the bands from 675 irreducible k-points. The sums over the Fermi surface are at 300 K, without spin–orbit coupling. The plasma frequency is Drude's, unscreened. All electrons are taken to have one mean free path λ, which isn't calculated. Correlations that make electrons heavier are left out.", "These are the figures of the magnetic order that is given, and can change much with that order.", "The remaining notes are on the crystal's structure and ground state.", "r²SCAN puts the magnetic metals Cr, Fe and Co too low in energy beside many of their compounds, so one that has been made can seem unstable, most of all where that element is among its competing phases.", "r²SCAN can give a metal moments that are too large, or that the real one lacks, and can choose the wrong order."], "caution": "The crystal's structure or ground state is in some doubt; see the notes after the results.", "structure": {"cell": {"a": 2.594, "b": 3.338, "c": 5.298}, "sites": [["Fe", "1a", 0, 0, 0], ["Ni", "2t", 0.5, 0.5, 0.2444], ["Zn", "1c", 0, 0, 0.5]], "relaxed_in": "r²SCAN", "starting_structure": "a calculated one from the Alexandria database"}, "values": {"plasma_frequency_eV": 6.49, "rms_fermi_velocity_1e5_m_per_s": 6.01, "resistivity_times_mean_free_path_1e-16_ohm_m2": 8.1, "lowest_plasma_frequency_eV": 5.8, "highest_plasma_frequency_eV": 7.06, "resistivity_times_mean_free_path_along_best_axis_1e-16_ohm_m2": 6.76, "resistivity_times_mean_free_path_along_worst_axis_1e-16_ohm_m2": 12.0, "spin_polarisation_of_current_percent": 49}, "ground_state": {"method": "r²SCAN", "program": "dft", "energy_above_hull_meV_per_atom": 34, "magnetic_order": "ferromagnetic", "kind_of_order_is_decided_in_this_method": false}, "notes_on_the_results": {"notes": ["The plasma frequency is 7.06 eV along b, 6.56 along a and 5.80 along c, with a root mean square of 6.49.", "The resistivity times λ is 6.76 × 10⁻¹⁶ Ω m² along a, 7.18 along b and 12.0 along c, with a harmonic mean of 8.10.", "The mean plasma frequency is 5.60 eV for the majority spin and 3.28 eV for the minority spin, which add in squares. In these sums the two spins have 0.16 and 0.35 states per eV and atom, with root-mean-square velocities of 9.30 and 3.66 × 10⁵ m/s. With one relaxation time, the current's spin polarisation is 49%, in favour of the majority spin.", "The remaining notes are on the crystal's structure and ground state.", "Another structure of this formula, one from Alexandria in space group P4/mmm, lies 7 meV per atom below the crystal.", "The magnetic order is undecided, since the lowest states are too close to rank with confidence."]}, "run_times": {"this_property": ["r²SCAN single point with band energies, 3 runs (4 atoms, 4,560 k-points, spin-polarised): from 11 s (bands at 675 k-points) to 34 s (bands at 320 k-points) on 16 vCPUs, summing to 65 s.", "BoltzTraP2, band interpolation and Boltzmann transport, 2 runs (4 atoms, 10 bands): 19 s (272 irreducible k-points) and 20 s (675 irreducible k-points) on 4 vCPUs (Intel Xeon).", "Together these used 20 vCPU-minutes."]}}